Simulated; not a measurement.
{"formula": "TlBr", "space_group": "Pm-3m", "property": "the optical frequencies, with the atoms that move in each", "method": {"name": "lattice dynamics at Γ, starting from the crystal as relaxed in r²SCAN", "program": "our DFT code", "run_in": "r²SCAN", "as_run": ["Our DFT code calculated the vibrations at Γ by perturbation theory in r²SCAN, for the relaxed crystal."], "in_general": "The harmonic frequencies at the zone centre of the primitive cell are calculated in the ground state's own method and magnetic order, for a metal or an insulator. They leave out the longitudinal shift, anharmonicity and the rest of the zone, so they can't show that a crystal is stable. Against 15 or more crystals' measurements, r²SCAN's and HSE06's highest frequency was typically 2 or 3% off, more if soft. Our DFT code gives the force constants, or VASP the forces on displaced atoms, from which our own scripts take them. The scripts impose the crystal's symmetry and the acoustic sum rule, and find the modes."}, "notes": ["Our DFT code calculated the vibrations at Γ by perturbation theory in r²SCAN, for the relaxed crystal."], "values": {"lowest_optical_vibration_at_Γ_in_cm⁻¹": 33, "highest_vibration_at_Γ_without_the_longitudinal_shift_in_cm⁻¹": 33}, "structure": {"cell": {"a": 3.997}, "sites": [["Tl", "1a", 0, 0, 0], ["Br", "1b", 0.5, 0.5, 0.5]], "relaxed_in": "r²SCAN", "starting_structure": "a measured one from the Crystallography Open Database"}, "notes_on_the_results": {"notes": ["Optical vibrations at Γ in cm⁻¹: 33 (×3). Its kinetic energy is 72% Br and 28% Tl. In a polar crystal these are the transverse frequencies.", "Each element's frequency in cm⁻¹, if one of its atoms moved in every primitive cell, all in step, with the other atoms held, as a root mean square over sites and directions: Tl 18 and Br 28. That leaves out the forces between an atom and its own copies, the nearest 4.0 Å away, so an atom that moved alone could be far faster. The root mean square of all the frequencies at Γ, with the three acoustic ones as zero, is 24 cm⁻¹."]}, "run_times": {"this_calculation": ["Our DFT code, r²SCAN DFPT Γ-point phonons with their ground state (2 atoms, 256 k-points): 7 s on 4 vCPUs (Intel Xeon)."]}}